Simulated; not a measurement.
{"formula": "BaAgF4", "space_group": "Cmcm", "property": "optical response and colour of a metal", "method": {"name": "r²SCAN", "program": "dft", "known_error": "In our tests on 21 metals, its reflectance near 633 nm missed the measured one by 4 percentage points in the median, but by 19 to 28 in copper, TiN and AuAl₂, and in an earlier test by 38 in VN."}, "notes": ["The spectrum is that of independent particles, without local fields or spin–orbit coupling. The free electrons' damping isn't calculated, but taken as 0.1 eV. The transitions between bands are smeared by 0.1 eV, and their lifetimes, which would smooth peaks and dips, are left out.", "A reflectance is a flat surface's at normal incidence, and the colour is that of its mirror reflection in daylight. They and ε are means over polarisations. The film is free-standing and has that mean ε, and the sunlight is AM1.5G. The sphere is far smaller than the wavelength, and a value for a range is a mean over photon energy.", "The lowest plasmon is taken as the first energy at which ε₁ rises through zero with an ε₂ under 2, or under 5 if that zero is sharp. The strongest peak of energy loss can lie far higher."], "caution": "Some of these results are doubtful; see the notes after them.", "structure": {"cell": {"a": 4.49, "b": 15.529, "c": 5.819}, "sites": [["Ag", "4c", 0, 0.0972, 0.25], ["Ba", "4c", 0, 0.3391, 0.25], ["F", "4a", 0, 0, 0], ["F", "4c", 0, 0.602, 0.25], ["F", "8f", 0, 0.1956, 0.5158]], "relaxed_in": "r²SCAN", "starting_structure": "a calculated one from the Alexandria database"}, "values": {"unscreened_plasma_energy_of_free_electrons_eV": 1.99, "least_unscreened_plasma_energy_over_polarisations_eV": 0.07, "polarisation_of_plasmon_and_onset": "along a", "lowest_plasmon_eV": 1.9, "interband_onset_eV": 0.61, "width_of_clear_window_above_plasmon_eV": 7.27, "reflectance_percent": {"450 nm": 0, "550 nm": 41, "633 nm": 55, "650 nm": 62}, "permittivity_at_633_nm": {"ε1": -1.3, "ε2": 0.42}, "interband_ε2": {"0.5 eV": 2.1, "0.75 eV": 14, "1 eV": 4.9, "1.25 eV": 5.8, "1.5 eV": 11, "2 eV": 0.36, "3 eV": 0.01, "5 eV": 0.33}, "plasmonic_quality_−ε1/ε2_at_633_nm": 3.2, "colour_CIELAB": {"L*": 70, "a*": -4, "b*": 84, "C*": 84}, "sunlight_absorbed_by_an_opaque_piece_percent": 51, "daylight_through_a_10_nm_film_percent": 97, "width_of_hyperbolic_range_eV": 0.58, "absorption_of_a_small_sphere_in_water_um2_per_um3": {"400 to 700 nm": 14, "700 to 1350 nm": 31}, "mean_interband_ε2_from_800_to_2500_nm": 8.1}, "ground_state": {"method": "r²SCAN", "program": "dft", "energy_above_hull_meV_per_atom": 64, "magnetic_order": "none"}, "notes_on_the_results": {"notes": ["The free electrons' plasma energy is 1.99 eV (2.8 along a, 0.1 along b and 2.0 along c). The plasmon is given for light polarised along a, where the crystal conducts best. With the transitions between bands, the lowest plasmon lies at 1.90 eV, where that polarisation's ε₁ rises through zero and ε₂, with the free electrons' part, is 0.22. By axis, the lowest plasmons are: 1.90 eV along a, 2.49 eV along b and 0.46 eV along c.", "Up to 8 eV, the mean ε₂ of the transitions between bands has local peaks of 14 at 0.8 eV, 12 at 1.4 eV and 0.47 at 5.2 eV. For light polarised along a, the ε₂ of the transitions between bands first reaches 1 at 0.61 eV. It stays under 1 from the plasmon up to 9.17 eV, which is a clear window of 7.27 eV.", "At 633 nm, by axis, ε is 0.17 + 0.26i along a, −3.2 + 0.54i along b and −0.90 + 0.46i along c. Depending on the polarisation, it reflects 14% along a, 87% along b and 62% along c, a contrast of 73 points.", "Between 0.5 and 5 eV, a small sphere of it in water absorbs with its most prominent peak at 1.93 eV, where its cross-section for each volume is 129 μm² per μm³ and ε is −3.6 + 0.56i for the polarisation that absorbs most. The sphere's plasmon needs ε₁ near −3.5 and a small ε₂.", "From 0.73 eV to 1.31 eV the crystal is hyperbolic: ε₁ is negative for one polarisation and positive for another, and in both larger in size than ε₂. The loss matters least at 0.96 eV, where ε is −8.1 + 3.4i along a, 9.7 + 4.8i along b and −11 + 9.6i along c. Its lower end is set by the positive ε₁, and just beyond it ε is 6.6 + 6.7i along b. Its upper end is set by the positive ε₁, and just beyond it ε is 15 + 16i along b. The next widest such range is from 2.11 to 2.49 eV.", "Along the direction that has next to no free electrons, ε₁ is negative near 1.7 eV, just above a strong transition between bands. Local fields would move that resonance up, and its lifetime, which the smearing here gives no far tail, would weaken it. So a contrast, a colour or a hyperbolic range that rests on it is unreliable.", "The remaining notes are on the crystal's structure and ground state.", "The crystal lies 64 meV per atom above another structure of this formula, one from OQMD in space group I4/mcm.", "By the formula's charges, there are holes on its Ag or its anions, which r²SCAN may spread too far. So the real crystal may have moments or a gap, as most other salts with such holes do in our calculations."]}, "run_times": {"this_property": ["r²SCAN single point with independent-particle optics (12 atoms, 320 k-points, 80-point k-mesh for the optics, 129 bands, k·p interpolation between the k-points): 38 s on 4 vCPUs (AMD EPYC)."]}}